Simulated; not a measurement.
{"formula": "Fr3Ni2F7", "space_group": "I4/mmm", "property": "magnetic ordering temperature, exchange couplings and magnons", "method": {"name": "r²SCAN+U (U = 2.4 eV on Ni) fit to collinear orders' energies, with a classical Monte Carlo", "program": "The DFT code and UppASD 6.0.2", "known_error": "On oxides and fluorides with a U it was mostly too low, and came within a quarter of the measured ordering temperature for 7 of 9 in our first test but only 1 of 11 in a second, where it gave 0.1 to 2 times the measured one, and it was far too high for a ferromagnetic iodide."}, "notes": ["The couplings are from the energies of collinear orders, with the relaxed crystal held. 13 runs were made, in cells of up to 24 atoms. The k-meshes have 20 to 49 points.", "The Curie–Weiss temperature is much rougher than an ordering temperature, and can have the wrong sign where couplings compete.", "A coupling's neighbours are the number of such pairs that an atom of its first site has, on average.", "With the same couplings, quantum spins S would have mean-field and Curie–Weiss temperatures (S + 1)/S times as large as these classical ones.", "With a U the couplings and magnons may still be too strong. Classical spins order too low, which can hide that in the temperature.", "The values leave out spin–orbit coupling.", "The remaining notes are on the crystal's structure and ground state.", "Nearly all the compounds of Fr from which the hull is built are copies of like elements' compounds, so a missing competing phase is likelier than usual.", "In our tests on five chlorides and bromides, the gap in r²SCAN with a U was up to 1.5 eV too narrow. We have tested no fluoride, whose gap may be several eV too narrow.", "With spin–orbit coupling a gap in r²SCAN+U is usually too narrow, so it needn't be nearer the real one than the gap without.", "r²SCAN+U can choose the wrong magnetic order, or give one to a crystal that really has none."], "caution": "Some of these results are doubtful; see the notes after them.", "structure": {"cell": {"a": 4.25, "c": 23.717}, "sites": [["Fr", "2a", 0, 0, 0], ["Fr", "4e", 0, 0, 0.1853], ["Ni", "4e", 0, 0, 0.4115], ["F", "2b", 0, 0, 0.5], ["F", "4e", 0, 0, 0.3288], ["F", "8g", 0, 0.5, 0.0916]], "relaxed_in": "r²SCAN+U (U = 2.4 eV on Ni)", "starting_structure": "a guess, made by putting other elements into another crystal's structure, with its cell estimated from like compounds, by learned potentials and a fit to DFT's volumes"}, "values": {"neel_temperature_K": 77, "mean_field_temperature_K": 144, "curie_weiss_temperature_K": -150, "model_keeps_the_order": true, "magnon_bandwidth_meV": 37, "fastest_magnon_speed_km_per_s": 16, "mean_spins_with_what_they_induce_μB": {"Ni": 2.0}, "chief_couplings": [{"pair": "Ni–Ni", "distance_Å": 4.2, "neighbours": 1, "spins": "opposed", "J_meV": -6.0}, {"pair": "Ni–Ni", "distance_Å": 4.25, "neighbours": 4, "spins": "opposed", "J_meV": -8.0}, {"pair": "Ni–Ni", "distance_Å": 5.97, "neighbours": 4, "spins": "parallel", "J_meV": -0.1}, {"pair": "Ni–Ni", "distance_Å": 6.01, "neighbours": 4, "spins": "parallel", "J_meV": -0.08}]}, "ground_state": {"method": "r²SCAN+U", "program": "dft", "energy_above_hull_meV_per_atom": 51, "magnetic_order": "antiferromagnetic"}, "notes_on_the_results": {"notes": ["They are fitted to E = −Σ J e·e over pairs of unit vectors, so a positive J favours parallel spins. There are 6 couplings, out to 8.2 Å, which take in those of longer bonds. Of the couplings, 2 are too small to tell from none, and taken as none. The fit misses the energies by 0.01 meV per spin, where those energies span 38 meV per spin.", "All of one atom's couplings add up to: Ni +37.3 meV. In such a sum each counts as positive where it favours this order. In the model, parallel spins lie 38 meV per spin above this order, with the structure held.", "In the model this order is stable against every small turn, so no spiral, canting or other order lies lower.", "In one direction its order has next to no stiffness, since its layers or chains are hardly coupled or since couplings cancel, and a lone layer or chain of such spins never quite orders. So the Monte Carlo's figure is only an estimate: the temperature at which the order spreads across the finite sample that was simulated, or across one of its layers. Whether and where the real crystal orders would depend on its anisotropy and on quantum fluctuations, which are left out.", "The magnons are from linear spin-wave theory without anisotropy. The long waves' speed in the slowest direction couldn't be settled.", "The remaining notes are on the crystal's structure and ground state.", "The ground state's band edges weren't searched for again with spin–orbit coupling, so its gap with that may be too wide."]}, "run_times": {"this_property": ["r²SCAN+U single point, 9 runs (spin-polarised): from 40 s (12 atoms, 49 k-points) to 3.1 min (24 atoms, 20 k-points) on 4 vCPUs (Intel Xeon), summing to 13 min.", "r²SCAN+U single point, 4 runs (24 atoms, 36 k-points, spin-polarised): 27 s to 1.7 min each on 16 vCPUs (Intel Xeon), summing to 3.8 min.", "UppASD, classical Heisenberg Monte Carlo temperature scan with the model's ground state and spin waves (4 spins and 26 couplings per cell, supercells of some thousands of spins): 71 s on 16 vCPUs (AMD EPYC).", "Together these used 2.2 vCPU-hours."]}}